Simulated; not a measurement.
{"formula": "SbO2H5Cl6", "space_group": "C2/c", "property": "band gap", "method": {"name": "HSE06, without phonons or spin–orbit coupling, but for the values that name the coupling", "program": "dft", "known_error": ""}, "notes": ["The change that spin–orbit coupling makes to the gap is from HSE06 made self-consistent with it."], "structure": {"cell": {"a": 11.911, "b": 6.892, "c": 12.877, "beta": 114.69}, "sites": [["Sb", "4a", 0, 0, 0], ["O", "8f", 0.0922, 0.4878, 0.3381], ["H", "4e", 0, 0.4864, 0.25], ["H", "8f", 0.0827, 0.4178, 0.3999], ["H", "8f", 0.1157, 0.6209, 0.3651], ["Cl", "8f", 0.1148, 0.2913, 0.5767], ["Cl", "8f", 0.1309, 0.0663, 0.9037], ["Cl", "8f", 0.1356, 0.1792, 0.1605]], "relaxed_in": "r²SCAN+rVV10", "starting_structure": "a measured one from the Crystallography Open Database"}, "values": {"band_gap_eV": 3.18, "gap_type": "direct", "valence_top_at": "Γ", "conduction_bottom_at": "Γ", "least_direct_gap_eV": 3.18, "band_gap_with_spin_orbit_eV": 3.18, "least_direct_gap_with_spin_orbit_eV": 3.18}, "ground_state": {"method": "r²SCAN+rVV10", "program": "dft", "energy_above_hull_meV_per_atom": 0, "band_gap_eV": 2.28, "band_gap_with_spin_orbit_eV": 2.28, "magnetic_order": "none"}, "run_times": {"this_property": ["HSE06 single point with band energies (28 atoms, 24 k-points, bands at 2 k-points): 25 s on 32 vCPUs (AMD EPYC).", "HSE06 single point (28 atoms, 15 k-points): 14 s on 16 vCPUs (AMD EPYC).", "HSE06+SOC single point (28 atoms, 15 k-points): 80 s on 16 vCPUs (AMD EPYC).", "Together these used 38 vCPU-minutes."]}}